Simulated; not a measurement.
{"formula": "Mg3In5Ga3", "space_group": "P-62m", "property": "Bader charges", "method": {"name": "r²SCAN, with Bader's analysis of the density", "program": "our DFT code", "known_error": "In our tests on over 100 crystals, our DFT code's and VASP's mean charges of an element differed by 0.01 e in the median, and by about 0.3 e at most, in perchlorates, where our DFT code's match a calculation with all the electrons."}, "notes": ["Sites are numbered by element in the order of the structure's list, and are given only where an element's atoms differ by 0.05 e or more.", "A Bader charge is not an oxidation state: in a salt it's usually smaller, and in an alloy it also counts how the atoms share the space.", "Our own script averages the atoms' charges, and gives any maximum of the density on a bond between two like atoms of a non-metal or metalloid to those atoms.", "Electrons between the atoms, as in an electride, count as an atom's unless the density has a maximum there."], "values": {"mean_charges_e": {"Mg": 1.45, "In": -0.46, "Ga": -0.68}, "charges_of_unlike_sites_e": {"In1": -0.54, "In2": -0.41}, "mean_basin_volumes_Å3": {"Mg": 8.2, "In": 30.5, "Ga": 25.3}}, "structure": {"cell": {"a": 9.763, "c": 3.069}, "sites": [["Mg", "3f", 0.3932, 0, 0], ["In", "2d", "1/3", "2/3", 0.5], ["In", "3g", 0.6602, 0, 0.5], ["Ga", "3g", 0.1561, 0, 0.5]], "relaxed_in": "r²SCAN", "starting_structure": "a calculated one from the Alexandria database"}, "ground_state": {"method": "r²SCAN", "program": "our DFT code", "energy_above_hull_meV_per_atom": 112, "magnetic_order": "none"}, "run_times": {"this_property": ["Our DFT code, r²SCAN single point with Bader charges (11 atoms, 400 k-points): 28 s on 4 vCPUs (AMD EPYC)."]}}